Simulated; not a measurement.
{"material": "amorphous Fe₇₈P₁₂B₁₀", "nominal_atomic_percent": {"B": 10.0, "Fe": 78.0, "P": 12.0}, "how_its_cells_were_made": "The learned potential PET-OMat-S 1.0 cooled 4 melts of about 100 atoms (starting temperature 2500 to 2800 K) at 68 to 78 K/ps, with its pressure corrected to DFT's, to 45% of their starting temperature, and then to 300 K in a few ps. VASP, in r²SCAN at one k-point, with collinear spin from a ferromagnetic start, then relaxed each glass's atoms and volume at 0 K. So fast a quench leaves more disorder than a real glass has, and the composition may really crystallise or unmix.", "cell": "Number 4 of 4. One cell's values scatter about the glass's.", "atoms_in_the_cell": {"B": 10, "Fe": 78, "P": 12}, "structure": {"method": "A learned potential's quench, relaxed in r²SCAN by VASP.", "cubic_cell_side_angstrom": 10.387, "positions_angstrom": {"B": [[8.74, 3.99, 2.62], [2.69, 7.14, 1.02], [0.15, 6.13, 4.1], [4.72, 1.11, 9.45], [7.4, 6.37, 4.23], [6.41, 2.04, 3.19], [5.48, 0.19, 8.2], [10.09, 3.06, 5.2], [3.31, 0.3, 10.38], [9.79, 6.72, 7.21]], "Fe": [[9.75, 2.24, 1.76], [0.22, 2.44, 9.76], [1.59, 3.37, 5.74], [6.74, 2.96, 5.7], [9.62, 0.17, 0.28], [4.84, 7.11, 0.79], [2.03, 2.69, 7.9], [0.08, 5.17, 5.95], [9.75, 10.33, 2.62], [7.25, 9.89, 7.45], [9.13, 0.93, 8.44], [2.42, 7.58, 3.24], [9.78, 8.95, 7.19], [6.08, 9.03, 1.54], [9.85, 4.48, 0.78], [3.89, 4.33, 8.61], [7.51, 5.78, 0.57], [1.11, 7.57, 5.55], [5.21, 8.41, 7.45], [4.53, 2.24, 7.54], [7.8, 8.63, 3.35], [0.21, 4.08, 3.48], [5.63, 3.15, 9.96], [3.32, 0.12, 7.84], [4.78, 9.37, 9.78], [2.84, 1.27, 5.48], [0.85, 1.75, 3.76], [3.91, 5.53, 2.94], [10.05, 9.88, 4.89], [3.58, 9.27, 5.08], [1.26, 5.87, 2.16], [5.18, 1.03, 1.16], [5.25, 0.04, 3.46], [3.16, 2.33, 10.18], [8.98, 7.09, 5.26], [3.44, 9.34, 1.73], [6.88, 1.87, 8.12], [2.5, 8.77, 9.9], [8.87, 5.99, 2.79], [4.0, 4.12, 5.92], [6.89, 0.15, 9.95], [8.13, 4.02, 9.32], [8.58, 2.31, 3.86], [9.36, 3.14, 7.1], [0.86, 7.63, 8.41], [8.97, 6.72, 9.24], [7.63, 7.54, 7.33], [1.75, 3.28, 1.66], [8.19, 5.25, 7.19], [8.52, 4.61, 4.78], [1.46, 0.72, 1.11], [7.21, 0.53, 4.6], [2.11, 5.58, 7.27], [6.13, 5.92, 8.83], [4.56, 3.15, 2.18], [8.43, 8.52, 1.03], [7.21, 3.17, 1.54], [3.48, 4.98, 0.6], [6.5, 4.32, 3.56], [10.39, 4.87, 8.43], [6.31, 6.73, 2.67], [2.87, 8.1, 7.31], [1.65, 9.83, 3.58], [7.52, 0.63, 1.96], [5.28, 0.31, 6.12], [1.06, 0.0, 8.88], [3.47, 6.72, 9.26], [6.7, 8.0, 9.65], [3.15, 1.26, 2.71], [0.37, 1.29, 6.49], [3.97, 6.83, 5.18], [2.1, 5.42, 4.54], [1.27, 6.28, 10.19], [10.24, 7.99, 3.22], [6.16, 8.17, 5.16], [6.24, 5.73, 5.83], [0.92, 8.59, 1.22], [4.83, 2.18, 4.52]], "P": [[1.59, 9.77, 6.33], [8.68, 9.11, 9.13], [9.83, 6.8, 0.95], [8.3, 1.3, 6.35], [8.13, 9.11, 5.61], [4.66, 8.09, 3.28], [8.24, 2.0, 10.33], [5.62, 4.93, 1.34], [4.38, 6.18, 7.26], [6.17, 3.97, 7.68], [1.74, 4.15, 9.76], [2.86, 3.33, 3.83]]}}, "density": {"method": "The volume that VASP's r²SCAN gave after the learned potential's quench.", "known_error": "Against 31 measured amorphous metals it was 3% high on average, and its root-mean-square error in a change was 9%.", "g_per_cm3": 7.17}}